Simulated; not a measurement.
{"material": "amorphous As₁₀Ge₉In₈Te₇₃", "nominal_atomic_percent": {"As": 10.0, "Ge": 9.0, "In": 8.0, "Te": 73.0}, "how_its_cells_were_made": "A learned potential (a NEP) cooled 6 melts of about 100 atoms (starting temperature 1200 K) at 0.7 K/ps, under 0.3 GPa, and another, PET-MAD, annealed them. VASP, in r²SCAN+rVV10 without spin, then relaxed each glass's atoms and volume at 0 K. The melts were cooled under a load, which was chosen to bring six trial glasses near their measured densities. So fast a quench leaves more disorder than a real glass has, and the composition may really crystallise or unmix.", "cell": "Number 4 of 6. One cell's values scatter about the glass's.", "atoms_in_the_cell": {"As": 10, "Ge": 9, "In": 8, "Te": 73}, "structure": {"method": "A learned potential's quench, last relaxed in r²SCAN+rVV10 by our DFT code.", "cubic_cell_side_angstrom": 15.246, "positions_angstrom": {"As": [[7.06, 9.68, 5.24], [0.45, 13.88, 10.58], [7.65, 1.93, 13.54], [5.38, 3.46, 5.97], [0.14, 1.38, 1.57], [13.92, 11.48, 1.44], [13.38, 10.25, 3.53], [3.03, 8.92, 12.9], [13.12, 5.54, 7.22], [6.6, 7.33, 5.88]], "Ge": [[9.66, 10.16, 11.67], [4.18, 11.71, 5.0], [5.28, 6.03, 14.14], [0.81, 11.51, 11.14], [3.79, 5.16, 6.84], [10.81, 6.35, 7.47], [2.16, 11.0, 7.86], [10.12, 7.55, 4.15], [10.28, 6.99, 9.77]], "In": [[6.82, 14.2, 2.64], [2.55, 4.29, 11.42], [9.6, 0.58, 8.09], [1.12, 5.04, 0.59], [9.57, 11.29, 1.58], [11.7, 13.75, 10.84], [1.63, 2.49, 4.78], [11.29, 13.83, 3.8]], "Te": [[15.23, 7.63, 1.69], [8.08, 0.88, 5.8], [1.66, 11.06, 5.33], [11.59, 5.37, 3.91], [9.86, 0.77, 14.3], [13.15, 7.79, 14.92], [11.4, 9.34, 9.9], [2.76, 13.32, 13.25], [8.71, 12.53, 3.98], [13.82, 6.16, 9.71], [9.79, 13.02, 8.61], [4.6, 3.71, 13.27], [5.84, 14.9, 6.86], [2.8, 13.32, 8.75], [3.7, 6.74, 0.91], [7.94, 0.98, 10.34], [15.17, 11.01, 13.48], [2.69, 13.19, 1.71], [13.97, 7.77, 6.05], [7.61, 5.73, 0.01], [0.76, 0.0, 5.58], [11.27, 9.08, 2.33], [4.81, 14.97, 12.41], [13.07, 1.54, 0.25], [5.79, 12.62, 0.59], [0.06, 9.96, 9.1], [0.28, 5.09, 13.0], [4.32, 1.85, 7.72], [9.24, 4.64, 6.33], [0.06, 13.26, 2.85], [3.51, 11.27, 11.35], [9.59, 8.37, 13.57], [11.6, 2.37, 8.63], [5.3, 10.1, 3.3], [5.82, 11.35, 7.05], [4.18, 2.92, 3.7], [11.82, 13.08, 1.06], [13.71, 13.24, 8.96], [11.54, 1.29, 4.3], [2.07, 1.7, 10.61], [14.71, 2.0, 9.62], [5.44, 7.99, 12.43], [1.94, 7.59, 9.57], [12.72, 4.27, 15.14], [7.87, 10.1, 14.98], [4.06, 7.27, 5.29], [10.33, 8.73, 6.45], [14.1, 14.24, 12.83], [7.33, 10.33, 10.55], [4.18, 14.23, 4.12], [13.43, 0.99, 6.37], [8.61, 4.45, 13.09], [7.78, 4.33, 8.7], [10.7, 1.3, 11.52], [2.12, 2.35, 0.17], [14.94, 3.56, 2.97], [15.0, 7.99, 12.93], [4.22, 5.68, 9.44], [13.74, 1.73, 12.25], [8.1, 1.39, 2.37], [7.62, 7.19, 3.41], [7.48, 13.27, 10.19], [6.24, 2.13, 0.48], [3.31, 9.41, 0.23], [1.27, 4.49, 6.8], [4.03, 9.32, 8.73], [0.45, 6.35, 4.42], [10.5, 4.54, 1.52], [6.87, 13.36, 13.35], [7.68, 6.92, 9.59], [10.59, 12.22, 12.87], [12.7, 11.98, 5.35], [11.68, 5.41, 11.31]]}}, "density": {"method": "The volume that VASP's r²SCAN+rVV10 gave after the learned potential's quench.", "known_error": "It was about 4% under the measured density in 32 chalcogenide glasses and films.", "g_per_cm3": 5.45}, "thermal_conductivity": {"method": "Calculated by the harmonic theory of Allen and Feldman, in r²SCAN+rVV10 without spin, by our plane-wave PAW DFT code. That relaxed the cell's atoms again at its volume, to 0.003 eV/Å, and found its force constants by perturbation theory, at 300 eV and Γ. They were interpolated to 4×4×4 wavevectors, with the long-ranged forces of the Born charges. A mode's diffusivity sums its couplings to the others by the heat flux, and we gave that sum's delta function a Gaussian's standard deviation of 0.28 meV, which is four spacings of the lower half of the modes. The modes have Bose–Einstein statistics, and the structure is frozen at every temperature. Anharmonicity, the long free paths of sound waves, any electrons' heat and a film's interfaces are left out.", "known_error": "It usually reads low, and it failed its check on changes. For about 35 chalcogenide glasses and films at room temperature, it gave a median of about 0.75 of the measured value, and 0.6 to 1.15 for eight in ten. Most bulk selenides read about 0.7, as did Ge₂Sb₂Te₅, the best-measured film, while one laboratory's films and two Te-rich glasses mostly read high. It followed the changes among bulk Ge–Ga–Se glasses, but among like tellurides it did worse than assuming none. Other temperatures are unchecked, and many such glasses soften or crystallise below 600 K.", "cautions": ["Some of these results are doubtful; see the notes after them."], "at_300_k_w_per_m_k": 0.126, "along_x_y_and_z_at_300_k_w_per_m_k": [0.128, 0.13, 0.12], "by_temperature_w_per_m_k": {"100 K": 0.12, "150 K": 0.124, "200 K": 0.125, "250 K": 0.126, "300 K": 0.126, "400 K": 0.126, "500 K": 0.127, "600 K": 0.127}, "notes_on_the_results": {"cautions": ["In this cell, some interpolated modes away from Γ are imaginary, and are left out."]}}, "dielectric_response": {"method": "Perturbation theory in r²SCAN+rVV10 by our DFT code, on one shifted k-point, with the ions' part from the harmonic modes at Γ. One soft mode can dominate that part in a cell.", "known_error": "These weren't checked against measurements, and defect levels in a quenched cell's gap can inflate them. In 99 chalcogenide cells the electronic constant was a median 6% above that of a method in VASP, and the static one 9%. In this cell, the program warned that the k-points may be too few for this response.", "electronic_dielectric_constant": 14.4, "static_dielectric_constant": 34.9, "mean_born_charges_e": {"As": 0.94, "Ge": 1.85, "In": 2.95, "Te": -0.68}}, "run_times": ["r²SCAN+rVV10 relaxation, perturbation theory with a field and Allen–Feldman sums in our DFT code (100 atoms): 3,230 s on 16 vCPUs (AMD EPYC)."]}